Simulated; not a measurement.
{"formula": "CdZn2PBr3", "space_group": "Pm", "property": "band gap under pressure", "method": {"name": "r²SCAN+rVV10, from cells of slightly less and more volume with the shape and atoms relaxed, at 0 K", "program": "dft", "known_error": "In our tests of r²SCAN on nine mostly stiff crystals without moments, the gap's dE/d ln V was on average 1.0 eV from the measured one and its dE/dP 7 meV per GPa, though a soft crystal's error per GPa can be many times that."}, "notes": ["The remaining notes are on the crystal's structure and ground state.", "The gap in r²SCAN+rVV10 is typically 20 to 30% too narrow, by our tests."], "caution": "Some of these results are doubtful; see the notes after them.", "structure": {"cell": {"a": 6.806, "b": 4.045, "c": 6.862, "beta": 90.08}, "sites": [["Cd", "1a", 0, 0, 0], ["Zn", "1a", 0.4774, 0, 0.7283], ["Zn", "1b", 0.4468, 0.5, 0.1641], ["P", "1a", 0.3593, 0, 0.0375], ["Br", "1a", 0.8251, 0, 0.6577], ["Br", "1b", 0.3486, 0.5, 0.5333], ["Br", "1b", 0.8245, 0.5, 0.2015]], "relaxed_in": "r²SCAN+rVV10", "starting_structure": "a calculated one, made by putting other elements into a structure from the Materials Project or the Crystallography Open Database and relaxing it with the learned potential PET-OMat"}, "values": {"gap_slope_with_pressure_meV_per_GPa": 10.7, "gap_slope_with_log_volume_eV": -0.3, "least_direct_gap_slope_with_log_volume_eV": -0.3, "hydrostatic_bulk_modulus_GPa": 28.4}, "ground_state": {"method": "r²SCAN+rVV10", "program": "dft", "energy_above_hull_meV_per_atom": 24, "band_gap_eV": 2.04, "magnetic_order": "none"}, "notes_on_the_results": {"notes": ["With 2% less and more volume (steps of 0.02 in ln V), and the shape and atoms relaxed, the pressure changes by +0.60 and −0.54 GPa, which is a bulk modulus of 28.4 GPa. Each 1% of volume changes a by 0.47%, b by 0.21% and c by 0.32%, and the angles too.", "The r²SCAN+rVV10 gap changes by +6 meV when squeezed and by −6 meV when stretched, so dE/d ln V is −0.30 eV and dE/dP is 10.7 meV per GPa.", "The gap stays direct, so the least direct gap has nearly the same slope.", "A slope of under 1 eV in the volume is within the method's error, so even its sign is unsure."]}, "run_times": {"this_property": ["r²SCAN+rVV10 relaxation in a fixed cell, 9 runs (7 atoms, 192 k-points): from 16 s (2 steps) to 76 s (5 steps) on 16 vCPUs (Intel Xeon), summing to 5.8 min.", "r²SCAN+rVV10 single point with band energies, 3 runs (7 atoms, 48 k-points, bands at 66 k-points): 19 to 24 s each on 4 vCPUs (Intel Xeon), summing to 62 s.", "Together these used 96 vCPU-minutes."]}}